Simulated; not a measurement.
{"formula": "CsVP2O7", "space_group": "P2_1/c", "property": "magnetic ordering temperature, exchange couplings and magnons", "method": {"name": "r²SCAN+U (U = 1 eV on V) fit to collinear orders' energies, with a classical Monte Carlo", "program": "The DFT code and UppASD 6.0.2", "known_error": "On oxides and fluorides with a U it was mostly too low, and came within a quarter of the measured ordering temperature for 7 of 9 in our first test but only 1 of 11 in a second, where it gave 0.1 to 2 times the measured one, and it was far too high for a ferromagnetic iodide."}, "notes": ["These values belong to the calculated collinear order, which may well not be the real one, and another order would have others.", "The couplings are from the energies of collinear orders, with the relaxed crystal held. 14 runs were made, in cells of up to 88 atoms. The k-meshes have 12 to 16 points.", "The Curie–Weiss temperature is much rougher than an ordering temperature, and can have the wrong sign where couplings compete.", "A coupling's neighbours are the number of such pairs that an atom of its first site has, on average.", "With the same couplings, quantum spins S would have mean-field and Curie–Weiss temperatures (S + 1)/S times as large as these classical ones.", "With a U the couplings and magnons may still be too strong. Classical spins order too low, which can hide that in the temperature.", "The remaining notes are on the crystal's structure and ground state.", "In our tests on oxides, the gap in r²SCAN with a U missed measured ones by 0.5 eV on average, and was about as often too wide as too narrow.", "r²SCAN+U can choose the wrong magnetic order, or give one to a crystal that really has none."], "caution": "The crystal's structure or ground state is in some doubt; see the notes after the results.", "structure": {"cell": {"a": 7.734, "b": 10.044, "c": 8.362, "beta": 104.84}, "sites": [["Cs", "4e", 0.1944, 0.202, 0.0403], ["V", "4e", 0.2409, 0.6012, 0.2589], ["P", "4e", 0.1345, 0.5949, 0.8337], ["P", "4e", 0.428, 0.6273, 0.6832], ["O", "4e", 0.0078, 0.004, 0.7672], ["O", "4e", 0.0986, 0.7384, 0.7716], ["O", "4e", 0.1575, 0.5847, 0.0177], ["O", "4e", 0.3218, 0.5497, 0.7998], ["O", "4e", 0.3219, 0.6005, 0.5074], ["O", "4e", 0.3861, 0.0661, 0.7726], ["O", "4e", 0.4402, 0.7272, 0.233]], "relaxed_in": "r²SCAN+U (U = 1 eV on V)", "starting_structure": "a measured one from the Crystallography Open Database"}, "values": {"curie_temperature_K": 7.1, "mean_field_temperature_K": 10, "curie_weiss_temperature_K": 10, "model_keeps_the_order": true, "magnon_bandwidth_meV": 5.3, "spin_wave_stiffness_meV_Å2": 12, "exchange_stiffness_pJ_per_m": 0.06, "mean_spins_with_what_they_induce_μB": {"V": 2.0}, "chief_couplings": [{"pair": "V–V", "distance_Å": 5.14, "neighbours": 2, "J_meV": 0.57}, {"pair": "V–V", "distance_Å": 5.31, "neighbours": 1, "J_meV": 0.42}, {"pair": "V–V", "distance_Å": 5.34, "neighbours": 1, "J_meV": 0.11}, {"pair": "V–V", "distance_Å": 6.23, "neighbours": 2, "J_meV": 0.53}, {"pair": "V–V", "distance_Å": 6.45, "neighbours": 2, "J_meV": -0.03}, {"pair": "V–V", "distance_Å": 6.92, "neighbours": 1, "J_meV": 0.02}]}, "ground_state": {"method": "r²SCAN+U", "program": "dft", "energy_above_hull_meV_per_atom": 0, "magnetic_order": "ferromagnetic", "kind_of_order_is_decided_in_this_method": false}, "notes_on_the_results": {"notes": ["They are fitted to E = −Σ J e·e over pairs of unit vectors, so a positive J favours parallel spins. There are 7 couplings, out to 6.9 Å, which take in those of longer bonds. Of the couplings, 1 is too small to tell from none, and taken as none. The fit misses the energies by 0.01 meV per spin, where those energies span 2.6 meV per spin.", "All of one atom's couplings add up to: V +2.69 meV.", "In the model this order is stable against every small turn, so no spiral, canting or other order lies lower.", "The magnons are from linear spin-wave theory without anisotropy. Their stiffness is the geometric mean of three principal values that run from 6.5 to 17 meV Å².", "The remaining notes are on the crystal's structure and ground state.", "The magnetic order is undecided, since the lowest states are too close to rank with confidence.", "The gap depends on the order: in r²SCAN+U and on the same k-points, another state, with opposed spins and no net moment, has a gap that is 0.07 eV wider."]}, "run_times": {"this_property": ["r²SCAN+U single point, 14 runs (spin-polarised): from 17 s (44 atoms, 16 k-points) to 71 s (88 atoms, 12 k-points) on 16 vCPUs (AMD EPYC), summing to 8.9 min.", "UppASD, classical Heisenberg Monte Carlo temperature scan with the model's ground state and spin waves (4 spins and 18 couplings per cell, supercells of some thousands of spins): 22 s on 16 vCPUs (AMD EPYC).", "Together these used 2.5 vCPU-hours."]}}